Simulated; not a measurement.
{"formula": "SrAuSn", "space_group": "P-6m2", "property": "electric field gradients and quadrupole couplings", "method": {"name": "r²SCAN", "program": "dft", "known_error": "These runs use's own PAW data, which differ from the ground state's."}, "notes": ["The gradients are for atoms at rest. Vzz is the tensor's principal value of largest size. A coupling is the size of eQVzz/h, for the isotope's tabulated quadrupole moment Q (Stone, IAEA, INDC(NDS)-0833, 2021).", "Spin–orbit coupling is left out, which can move the gradients at and beside Au and Sn. In our tests it moved some heavy elements' by next to nothing, and Bi's in Bi₂Se₃ by over half."], "caution": "Some of these results are doubtful; see the notes after them.", "values": {"sites": {"Sr": {"Vzz_1e21_V_per_m2": -0.08, "asymmetry": 0.0, "isotope": "87Sr", "quadrupole_coupling_size_MHz": 0.626, "highest_NQR_line_MHz": 0.104}, "Au": {"Vzz_1e21_V_per_m2": 45.7, "asymmetry": 0.0, "Vzz_axis": "along c", "isotope": "197Au", "quadrupole_coupling_size_MHz": 605, "highest_NQR_line_MHz": 302}, "Sn": {"Vzz_1e21_V_per_m2": 14.7, "asymmetry": 0.0}}}, "structure": {"cell": {"a": 4.825, "c": 4.058}, "sites": [["Sr", "1a", 0, 0, 0], ["Au", "1d", "1/3", "2/3", 0.5], ["Sn", "1f", "2/3", "1/3", 0.5]], "relaxed_in": "r²SCAN", "starting_structure": "a calculated one from the Alexandria database"}, "ground_state": {"method": "r²SCAN", "program": "dft", "energy_above_hull_meV_per_atom": 21, "magnetic_order": "none"}, "notes_on_the_results": {"notes": ["By Löwdin's projections in the DFT code, Au's d orbitals hold 9.67 electrons, and dxy + dx²−y² − (dxz + dyz)/2 − dz² is −0.06, with z along the axis of Vzz. These counts move charge from anions to cations, so they compare only between sites with like neighbours, and to about 0.03 electron. A positive imbalance makes Vzz more positive, but uneven p orbitals, which aren't counted, often outweigh it.", "The gradient at Au is less sure than the known error says. Those of linear gold(I) were 11 to 38% too small, and those of square-planar gold(III) up to 1.9 mm/s off, most of all where the measured one is near zero.", "At Sr and Sn, a coarser mesh of k-points may change the gradient by up to a quarter, or by 0.04 × 10²¹ V/m² where it is small.", "The remaining notes are on the crystal's structure and ground state.", "The crystal lies 21 meV per atom above another structure of this formula, a measured one (COD 1510302) in space group Pnma."]}, "run_times": {"this_property": ["r²SCAN single point with electric field gradients (3 atoms, 14,812 k-points): 97 s on 4 vCPUs (Intel Xeon).", "r²SCAN single point with electric field gradients on a coarser k-mesh as a check (3 atoms, 5,780 k-points): 90 s on 4 vCPUs (Intel Xeon).", "r²SCAN single point (3 atoms, 3,136 k-points): 50 s on 4 vCPUs (Intel Xeon).", "Together these used 16 vCPU-minutes."]}}